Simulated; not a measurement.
{"material": "Fm-3m Au(100) on Ccce AuSn₄(010)", "family": "joints between two conductors", "design": {"substrate": "AuSn4", "film": "Au", "fit": 1}, "method": "One abrupt interface between two stoichiometric slabs in vacuum, at 0 K, with the film strained to the substrate. Indices are on the axes of each space group's standard setting. Each crystal was relaxed beforehand in r²SCAN+rVV10 in VASP. The learned potential PET-MAD ranked its faces and endings, and with D3 chose the arrangement, and but for magnetic metals and some other magnets set the film's thinning and inner displacements and each slab's far face, which DFT holds as they are. r²SCAN+rVV10 in our DFT code (PAW, 480 eV, dipole correction) relaxed up to 6 Å on each side of the interface, and the same atoms of each slab alone, for up to three pairs of endings. The values are those of the pair with the highest work of separation less the cost of its two cuts, which is the potential's less what the bare slabs gain in DFT.", "check_against_measurements": {"summary": "The works were compared with published values for 30 pairs. The 6 pairs of solid elements, whose values rest on estimated surface energies, were 0.27 J/m² off (root mean square), but the 24 of a metal on a carbide, nitride or boride, mostly measured as liquid drops and then raised by 28% (the median by which the solid metals' calculated surface energies exceed their liquids' measured surface tensions), were 1.3 J/m² too high on average, and their differences hardly beat predicting none (1.15 against 1.26 J/m²). The work functions of 41 faces, nearly all of elements, were 0.31 eV off, and 0.11 eV too low on average. Works between other compounds, and the distance, are unchecked. About a fifth of the library was added after this comparison: most of its magnets, ordered alloys and semimetals, every crystal of over 24 atoms, and those with Pr, Nd or a noble gas.", "properties": {"work of separation": {"bar": "missed, with an error in a change of 1.18 J/m², against a bar of 0.45 and 1.44 for predicting no change", "least_change_taken_as_resolved": "1.45 J/m²"}, "contact potential": {"bar": "missed, with an error in a change of 0.41 eV, against a bar of 0.30 and 0.82 for predicting no change", "least_change_taken_as_resolved": "0.45 eV"}}}, "warnings": ["Nothing tests how far the two crystals would react in time, or whether this interface could be grown. Other faces, endings or oxygen contents can give very different values."], "caution": "Some of these results are doubtful; see the notes after them.", "substrate": {"formula": "AuSn4", "space_group": "Ccce", "lattice_lengths_A": [6.533, 11.803, 6.516], "face": "(010)", "cells_in_the_ending": 1, "outer_planes_before_relaxing": "Au, Sn₄ at 1.5 Å (the cut goes through a plane of Au₂, and leaves it partly filled, with Au)", "on_the_relaxed_bare_face": "each element's outermost atom lies at a depth of 0.0 Å for Au and 0.4 Å for Sn", "bare_work_function_eV": 4.36}, "film": {"formula": "Au", "space_group": "Fm-3m", "lattice_lengths_A": [4.112, 4.112, 4.112], "face": "(100)", "cells_in_the_ending": 1, "outer_planes_before_relaxing": "Au, Au at 2.1 Å", "note": "The lattice lengths are the unstrained crystal's, and the bare levels the strained film's.", "bare_work_function_eV": 5.18}, "fit": "5 cells of Au(100) on 1 of AuSn₄(010), with [031] along [001], in 42.6 Å² and 50 atoms; the film is strained by +0.5% and +0.2% in the plane and −0.6% along its normal", "values": {"work_of_separation_J_per_m2": 1.62, "shortest_distance_across_A": 2.88, "contact_potential_eV": 0.82}, "standard_errors": {}, "definitions": {"work_of_separation_J_per_m2": "The energy to part the interface into two relaxed slabs, with the film still strained.", "shortest_distance_across_A": "The shortest distance between an atom of the substrate and one of the film.", "contact_potential_eV": "The film's work function less the substrate's, on the bare faces that join."}, "search": ["the learned potential PET-MAD, with D3's dispersion, relaxed 32 placings, and has a work of separation of 1.71 J/m² for this one", "AuSn₄ ends, before relaxing and in one cell of its face, in Au, Sn₄ at 1.5 Å (the cut goes through a plane of Au₂, and leaves it partly filled, with Au)"], "other_endings": [], "bonding": "shortest distance across 2.88 Å (Au–Sn, the film's atom first); contacts within 1.17 times their covalent radii and 0.7 Å of both atoms' shortest: Au–Sn 35.2 per nm² at 2.88–3.17 Å, Au–Au 4.7 per nm² at 3.15–3.17 Å", "structure": {"cell_A": [[6.516, 0.0, 0.0], [0.0, 6.533, 0.0], [0.0, 0.0, 35.84]], "symbols": "Au Sn Sn Sn Sn Sn Sn Sn Sn Au Au Sn Sn Sn Sn Sn Sn Sn Sn Au Au Au Au Au Au Au Au Au Au Au Au Au Au Au Au Au Au Au Au Au Au Au Au Au Au Au Au Au Au Au", "substrate_atoms": 20, "positions_from_the_learned_potential_A": [[6.51, 6.52, 7.04], [4.7, 4.67, 7.49], [1.81, 1.85, 7.48], [4.66, 1.82, 7.43], [1.85, 4.7, 7.42], [5.44, 5.46, 10.29], [1.08, 1.08, 10.29], [4.33, 2.19, 10.32], [2.18, 4.35, 10.32], [0.0, 3.27, 11.84], [3.26, 0.0, 11.84], [5.4, 1.07, 13.41], [1.08, 5.44, 13.41], [4.42, 4.4, 13.43], [2.21, 2.24, 13.45], [4.38, 0.78, 16.36], [6.06, 3.35, 16.27], [3.25, 4.5, 16.35], [0.69, 6.14, 16.41], [1.95, 2.05, 16.2], [5.76, 3.43, 28.8], [6.41, 1.47, 26.78], [5.77, 3.42, 24.72], [6.42, 1.45, 22.67], [5.77, 3.41, 20.62], [6.43, 1.46, 18.53], [0.55, 6.04, 28.8], [1.2, 4.08, 26.78], [0.55, 6.03, 24.72], [1.21, 4.07, 22.67], [0.55, 6.02, 20.61], [1.24, 4.06, 18.53], [3.16, 4.73, 28.8], [3.81, 2.77, 26.78], [3.16, 4.73, 24.72], [3.82, 2.76, 22.67], [3.17, 4.7, 20.62], [3.85, 2.72, 18.54], [4.46, 0.81, 28.8], [5.11, 5.39, 26.78], [4.46, 0.81, 24.72], [5.12, 5.37, 22.67], [4.48, 0.78, 20.62], [5.13, 5.33, 18.48], [1.85, 2.12, 28.8], [2.5, 0.16, 26.78], [1.86, 2.11, 24.72], [2.51, 0.14, 22.67], [1.86, 2.11, 20.63], [2.52, 0.13, 18.59]], "relaxed_positions_A": [[6.51, 6.52, 7.04], [4.7, 4.67, 7.49], [1.81, 1.85, 7.48], [4.66, 1.82, 7.43], [1.85, 4.7, 7.42], [5.44, 5.46, 10.29], [1.08, 1.08, 10.29], [4.33, 2.19, 10.32], [2.18, 4.35, 10.32], [0.0, 3.27, 11.84], [3.26, 0.0, 11.84], [5.41, 1.06, 13.38], [1.06, 5.46, 13.39], [4.37, 4.38, 13.39], [2.21, 2.24, 13.4], [4.32, 0.74, 16.29], [6.01, 3.31, 16.31], [3.18, 4.46, 16.31], [0.62, 6.12, 16.44], [1.9, 2.0, 16.1], [5.78, 3.42, 28.74], [6.43, 1.46, 26.72], [5.78, 3.41, 24.67], [6.44, 1.45, 22.63], [5.79, 3.41, 20.58], [6.44, 1.46, 18.54], [0.57, 6.03, 28.74], [1.22, 4.07, 26.72], [0.57, 6.02, 24.67], [1.23, 4.07, 22.64], [0.54, 6.02, 20.6], [1.25, 4.07, 18.53], [3.17, 4.72, 28.74], [3.82, 2.76, 26.72], [3.18, 4.72, 24.67], [3.84, 2.74, 22.62], [3.19, 4.71, 20.58], [3.85, 2.71, 18.49], [4.48, 0.8, 28.74], [5.13, 5.38, 26.72], [4.48, 0.8, 24.67], [5.12, 5.36, 22.64], [4.48, 0.77, 20.59], [5.1, 5.32, 18.48], [1.87, 2.11, 28.74], [2.52, 0.15, 26.72], [1.87, 2.1, 24.67], [2.52, 0.15, 22.62], [1.88, 2.12, 20.6], [2.51, 0.17, 18.59]], "largest_force_eV_per_A": 0.03}, "notes_on_the_results": {"warnings": ["The joined cell has rearranged, moving an atom of Au in AuSn₄ by 2.5 Å, and another search could end elsewhere."]}, "run_times": ["structure search with the learned potential PET-MAD and D3 (50 atoms): 95 s on 16 vCPUs (AMD EPYC).", "r²SCAN+rVV10 relaxation of a slab in our DFT code, 3 runs (20 to 50 atoms): 41 to 128 s each on 16 vCPUs (AMD EPYC).", "r²SCAN+rVV10 single point of a slab in our DFT code, 3 runs (20 to 50 atoms): 45 to 152 s each on 16 vCPUs (AMD EPYC)."]}